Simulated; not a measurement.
{"material": "amorphous Er₀.₇Zn₀.₃O₁.₃₅ on Si", "family": "amorphous insulators on silicon, germanium and other cubic channels", "design": {"channel": "Si", "host": "Er", "guest": "Zn", "share": 0.3, "nitrogen": 0}, "what": "one periodic stack of amorphous Er₀.₇Zn₀.₃O₁.₃₅ and Si(001), with two interfaces", "formula": "Er36Zn15O85Si88", "method": "A stack is periodic, with two abrupt interfaces on Si(001), and has no native oxide, interlayer, hydrogen or fixed charge. The insulator has just enough extra anions to take the electrons of the faces' cut bonds. The insulator was melted and quenched between the faces by the learned potential PET-MAD, with every mass set to 25 u, under restraints that keep the channel whole, its back bonds free of anions, the anions apart and the film unpolarised. Then r²SCAN relaxed it for up to about eight steps at one k-point, with the channel's inner planes held, and lined up the two sides by the potentials at their atoms. The insulator's edges are medians over 6 cells of the glass alone, which PET-MAD quenched and r²SCAN relaxed. They are from PBE0 with 1/ε∞ of exact exchange, in one snapshot of PET-MAD's zero-point and 300 K vibrations. The channel's edges are HSE06's at r²SCAN's lattice, with the valence edge raised as spin–orbit coupling raises r²SCAN's. The code is our DFT code, but for the channel's lattice and spin–orbit shift and the glass's ε∞, which are VASP's.", "check_against_measurements": {"summary": "This method failed its check, against internal photoemission from one group on 12 channels and photoemission from seven groups on silicon. Between channels, a change in the insulator's conduction edge over the channel's valence edge was 0.68 eV off (root mean square), where 0.5 was allowed and predicting no change gives 0.70. A change of insulator was 0.69 eV off for electrons, against 0.64, and 0.87 for holes, against 0.92. Without silica, both were about twice as far off as predicting no change. Against internal photoemission, the conduction edges of insulators other than silica lay 0.5 eV too low on silicon, on average, and 0.5 eV too high on germanium. Barriers for holes were 0.7 eV too high on average, and Al₂O₃'s and HfO₂'s on silicon 0.9 to 2.3 eV too high. Nine of the alloy channels weren't compared, SiGe among them. The channel's gap, which the barrier for electrons subtracts, is unchecked, as are the density, the permittivity and the bonds.", "properties": {}}, "known_limit": "Where our DFT code holds a lanthanide's 4f shell in the core, it uses pslibrary's PAW files with an added f projector. That projector was set by agreement with VASP, so a repeat in VASP isn't wholly independent.", "caveats": ["The potential feels no long-range field, and it sets where the ions near the interface end up, and so the interface's dipole. Melting eight pairs again in r²SCAN moved their mean barriers by up to 0.7 eV, and the standard errors leave that out.", "A stack has a gap if r²SCAN gives it over 0.3 eV at its one k-point. The others are averaged in, and the mean is unsound if they are the majority.", "The learned potential treated Er as Y. DFT has Er with its 4f shell in the core, so the edges leave out any 4f levels.", "By our own rule, a cell is partly crystallised if its cations' strongest Bragg peak is over half a perfect crystal's. Glassy ones have 0.15 to 0.4 of it, and some lie between.", "The hybrid's gaps of these glasses can miss those of real films by about 2 eV either way. Silica's is 9.9 eV against a measured 8.9 (Afanas'ev and Stesmans, 2000)."], "this_stack": {"electron_barrier_ev": 0.962, "hole_barrier_ev": 2.769, "r2scan_gap_at_one_k_point_ev": 1.237}, "mean_of_all_stacks": {"electron_barrier_ev": 0.82, "hole_barrier_ev": 2.91, "percent_with_a_gap": 100.0}, "partly_crystallised": false, "strongest_bragg_peak_of_the_cations": 0.256, "mean_atom_of_the_channel_faces": {"bonds_to_insulator_anions": 2.062, "bonds_to_insulator_cations": 0.0, "bonds_along_the_face": 0.0, "share_with_under_four_bonds": 0.0}, "largest_force_left_ev_angstrom": 0.035, "quench_ps": 13.8, "structure_from_learned_potential": {"lattice_angstrom": [[10.88, 0.0, 0.0], [0.0, 10.88, 0.0], [0.0, 0.0, 32.281]], "sites_fractional": [["Si", 0.0364, 0.0197, 0.4237], ["Si", 0.2373, 0.2274, 0.4156], ["Si", 0.984, 0.4722, 0.424], ["Si", 0.2746, 0.767, 0.4218], ["Si", 0.4809, 0.9774, 0.4197], ["Si", 0.7699, 0.27, 0.4235], ["Si", 0.52, 0.5153, 0.4256], ["Si", 0.728, 0.7261, 0.4222], ["Si", 0.1222, 0.3713, 0.3788], ["Si", 0.3758, 0.1162, 0.3761], ["Si", 0.1316, 0.8746, 0.3784], ["Si", 0.3779, 0.6199, 0.3816], ["Si", 0.6247, 0.3733, 0.3817], ["Si", 0.8784, 0.1211, 0.3838], ["Si", 0.626, 0.8704, 0.3798], ["Si", 0.8756, 0.6193, 0.3802], ["Si", 0.9958, 0.2468, 0.3376], ["Si", 0.2496, 0.9974, 0.3346], ["Si", 0.9998, 0.7488, 0.3381], ["Si", 0.249, 0.5002, 0.3384], ["Si", 0.5013, 0.2496, 0.3378], ["Si", 0.7515, 0.0002, 0.3392], ["Si", 0.499, 0.7471, 0.3375], ["Si", 0.7481, 0.4973, 0.3376], ["Si", 0.125, 0.125, 0.2949], ["Si", 0.375, 0.375, 0.2949], ["Si", 0.125, 0.625, 0.2949], ["Si", 0.375, 0.875, 0.2949], ["Si", 0.625, 0.125, 0.2949], ["Si", 0.875, 0.375, 0.2949], ["Si", 0.625, 0.625, 0.2949], ["Si", 0.875, 0.875, 0.2949], ["Si", 0.0, 0.0, 0.2528], ["Si", 0.25, 0.25, 0.2528], ["Si", 0.0, 0.5, 0.2528], ["Si", 0.25, 0.75, 0.2528], ["Si", 0.5, 0.0, 0.2528], ["Si", 0.75, 0.25, 0.2528], ["Si", 0.5, 0.5, 0.2528], ["Si", 0.75, 0.75, 0.2528], ["Si", 0.125, 0.375, 0.2106], ["Si", 0.375, 0.125, 0.2106], ["Si", 0.125, 0.875, 0.2106], ["Si", 0.375, 0.625, 0.2106], ["Si", 0.625, 0.375, 0.2106], ["Si", 0.875, 0.125, 0.2106], ["Si", 0.625, 0.875, 0.2106], ["Si", 0.875, 0.625, 0.2106], ["Si", 0.0, 0.25, 0.1685], ["Si", 0.25, 0.0, 0.1685], ["Si", 0.0, 0.75, 0.1685], ["Si", 0.25, 0.5, 0.1685], ["Si", 0.5, 0.25, 0.1685], ["Si", 0.75, 0.0, 0.1685], ["Si", 0.5, 0.75, 0.1685], ["Si", 0.75, 0.5, 0.1685], ["Si", 0.125, 0.125, 0.1264], ["Si", 0.375, 0.375, 0.1264], ["Si", 0.125, 0.625, 0.1264], ["Si", 0.375, 0.875, 0.1264], ["Si", 0.625, 0.125, 0.1264], ["Si", 0.875, 0.375, 0.1264], ["Si", 0.625, 0.625, 0.1264], ["Si", 0.875, 0.875, 0.1264], ["Si", 0.999, 0.0017, 0.0826], ["Si", 0.2529, 0.246, 0.0831], ["Si", 0.0006, 0.4992, 0.0857], ["Si", 0.2527, 0.7489, 0.0836], ["Si", 0.5027, 0.9958, 0.0831], ["Si", 0.7463, 0.2556, 0.0837], ["Si", 0.4973, 0.5034, 0.0809], ["Si", 0.7464, 0.7526, 0.0826], ["Si", 0.1241, 0.3742, 0.0435], ["Si", 0.3797, 0.121, 0.04], ["Si", 0.1326, 0.879, 0.0411], ["Si", 0.3748, 0.632, 0.0373], ["Si", 0.6246, 0.3789, 0.0376], ["Si", 0.869, 0.129, 0.0418], ["Si", 0.6156, 0.8665, 0.0372], ["Si", 0.879, 0.6252, 0.0435], ["Si", 0.9806, 0.2728, 0.0013], ["Si", 0.2709, 0.982, 0.9955], ["Si", 0.028, 0.7292, 0.0038], ["Si", 0.2245, 0.5135, 0.9994], ["Si", 0.5181, 0.2315, 0.996], ["Si", 0.7233, 0.0228, 0.0006], ["Si", 0.4743, 0.7705, 0.9808], ["Si", 0.7754, 0.4898, 0.9983], ["Zn", 0.7058, 0.5602, 0.594], ["O", 0.8773, 0.3799, 0.9844], ["O", 0.3106, 0.6421, 0.5531], ["Zn", 0.1091, 0.2691, 0.7317], ["O", 0.491, 0.4112, 0.5583], ["O", 0.0141, 0.9473, 0.4669], ["O", 0.5683, 0.8375, 0.9453], ["Er", 0.1308, 0.554, 0.5347], ["O", 0.6358, 0.9692, 0.8717], ["Zn", 0.5849, 0.4854, 0.6752], ["O", 0.8915, 0.2243, 0.8195], ["Er", 0.5715, 0.7652, 0.6396], ["Er", 0.5106, 0.6076, 0.5274], ["O", 0.0049, 0.5664, 0.7893], ["O", 0.4919, 0.1539, 0.5471], ["O", 0.8719, 0.3778, 0.44], ["Er", 0.1216, 0.9739, 0.6557], ["O", 0.7184, 0.2362, 0.4692], ["O", 0.7951, 0.9936, 0.9575], ["Er", 0.8813, 0.773, 0.6634], ["O", 0.5717, 0.7966, 0.517], ["Er", 0.0614, 0.7443, 0.7585], ["Er", 0.1075, 0.9363, 0.5346], ["O", 0.7008, 0.1407, 0.7378], ["O", 0.0317, 0.2358, 0.9549], ["O", 0.1912, 0.8975, 0.598], ["Er", 0.5801, 0.3004, 0.7609], ["O", 0.5895, 0.5449, 0.8615], ["Er", 0.861, 0.5042, 0.7452], ["Zn", 0.2582, 0.452, 0.7531], ["O", 0.9382, 0.5531, 0.6633], ["O", 0.2351, 0.3749, 0.5385], ["O", 0.4351, 0.9034, 0.71], ["O", 0.3169, 0.2886, 0.4505], ["O", 0.9674, 0.4348, 0.553], ["O", 0.7409, 0.2377, 0.5546], ["Er", 0.7475, 0.364, 0.8468], ["Zn", 0.9398, 0.9241, 0.9331], ["Er", 0.1435, 0.5756, 0.6714], ["Zn", 0.4363, 0.8966, 0.5039], ["Er", 0.5855, 0.046, 0.6899], ["O", 0.0807, 0.7916, 0.6888], ["O", 0.4525, 0.6552, 0.7894], ["O", 0.7108, 0.4206, 0.6278], ["O", 0.1744, 0.1049, 0.7108], ["Er", 0.5819, 0.2692, 0.6021], ["O", 0.9518, 0.2749, 0.6233], ["Er", 0.3864, 0.7135, 0.725], ["Er", 0.8073, 0.3891, 0.517], ["O", 0.2084, 0.6125, 0.7355], ["Er", 0.4532, 0.9501, 0.9014], ["O", 0.1124, 0.6114, 0.8827], ["O", 0.5326, 0.6174, 0.5973], ["O", 0.6258, 0.6219, 0.4348], ["O", 0.2236, 0.1551, 0.6223], ["O", 0.4602, 0.277, 0.9522], ["Er", 0.8128, 0.2988, 0.6716], ["Zn", 0.6937, 0.7658, 0.7325], ["Er", 0.2478, 0.2429, 0.932], ["O", 0.9742, 0.7782, 0.9592], ["O", 0.471, 0.1288, 0.6392], ["O", 0.1336, 0.1301, 0.4334], ["O", 0.0273, 0.5334, 0.4676], ["Zn", 0.6341, 0.629, 0.8066], ["O", 0.3811, 0.869, 0.4358], ["Er", 0.3644, 0.0385, 0.5874], ["O", 0.3258, 0.6596, 0.6523], ["Er", 0.3625, 0.5019, 0.6042], ["O", 0.0313, 0.1062, 0.5563], ["O", 0.4796, 0.4762, 0.4722], ["O", 0.1497, 0.4936, 0.6071], ["Er", 0.8773, 0.1278, 0.7617], ["O", 0.7547, 0.5594, 0.9537], ["Er", 0.1103, 0.2726, 0.5816], ["O", 0.3911, 0.1451, 0.887], ["O", 0.9134, 0.4359, 0.8825], ["Er", 0.6568, 0.0917, 0.5134], ["Er", 0.308, 0.0165, 0.7519], ["Er", 0.6328, 0.6658, 0.9124], ["O", 0.2057, 0.7216, 0.4631], ["O", 0.3584, 0.8715, 0.974], ["O", 0.9467, 0.9598, 0.7941], ["O", 0.2357, 0.0851, 0.8104], ["O", 0.3761, 0.7814, 0.875], ["O", 0.7293, 0.2446, 0.9048], ["Er", 0.0865, 0.4486, 0.8393], ["Er", 0.7953, 0.8798, 0.8383], ["O", 0.1179, 0.6178, 0.9843], ["Zn", 0.951, 0.4625, 0.6129], ["O", 0.3056, 0.4557, 0.858], ["O", 0.7193, 0.4727, 0.7913], ["O", 0.2538, 0.449, 0.9546], ["O", 0.251, 0.8296, 0.7738], ["Er", 0.942, 0.6157, 0.9151], ["O", 0.4559, 0.3831, 0.6501], ["O", 0.455, 0.645, 0.9512], ["O", 0.7985, 0.7709, 0.4639], ["O", 0.9352, 0.2978, 0.7278], ["O", 0.5612, 0.2781, 0.8332], ["O", 0.4429, 0.1657, 0.73], ["O", 0.7633, 0.7289, 0.6066], ["O", 0.4532, 0.8754, 0.6045], ["O", 0.7191, 0.5635, 0.5321], ["O", 0.6892, 0.4013, 0.714], ["Er", 0.3262, 0.2555, 0.8287], ["O", 0.2257, 0.0548, 0.9548], ["O", 0.6918, 0.7864, 0.791], ["O", 0.297, 0.9762, 0.5233], ["O", 0.4098, 0.3939, 0.7765], ["O", 0.0011, 0.7457, 0.5266], ["O", 0.8677, 0.7017, 0.7292], ["O", 0.5695, 0.6499, 0.6987], ["O", 0.9383, 0.9583, 0.6384], ["Er", 0.2984, 0.5987, 0.9052], ["Zn", 0.347, 0.7721, 0.8185], ["Er", 0.7745, 0.7762, 0.5367], ["Er", 0.859, 0.0941, 0.5947], ["Er", 0.0508, 0.1038, 0.8413], ["Zn", 0.5426, 0.2396, 0.8957], ["O", 0.7022, 0.8712, 0.6833], ["O", 0.2038, 0.3851, 0.6963], ["Er", 0.3986, 0.3083, 0.5097], ["Zn", 0.7433, 0.0683, 0.9049], ["O", 0.1486, 0.2569, 0.8726], ["Zn", 0.3104, 0.7647, 0.6], ["Zn", 0.4468, 0.5022, 0.8241], ["O", 0.6167, 0.1206, 0.9837], ["O", 0.5306, 0.0272, 0.4637], ["O", 0.1626, 0.3323, 0.7872], ["O", 0.8104, 0.7295, 0.8834], ["Er", 0.3319, 0.2363, 0.6751], ["O", 0.7163, 0.1505, 0.6429], ["Er", 0.0023, 0.7417, 0.4602], ["O", 0.7792, 0.9717, 0.5464], ["O", 0.9208, 0.0051, 0.883], ["Zn", 0.8948, 0.3021, 0.9226]]}, "structure_after_r2scan": {"lattice_angstrom": [[10.88, 0.0, 0.0], [0.0, 10.88, 0.0], [0.0, 0.0, 32.281]], "sites_fractional": [["Si", 0.0379, 0.0202, 0.4249], ["Si", 0.2378, 0.2269, 0.4171], ["Si", 0.9838, 0.4761, 0.4252], ["Si", 0.2724, 0.7702, 0.423], ["Si", 0.4825, 0.9772, 0.4214], ["Si", 0.7713, 0.2734, 0.4252], ["Si", 0.5197, 0.5169, 0.4273], ["Si", 0.7286, 0.7253, 0.4238], ["Si", 0.1226, 0.3722, 0.3804], ["Si", 0.3771, 0.117, 0.3776], ["Si", 0.1318, 0.8769, 0.3791], ["Si", 0.3768, 0.6212, 0.3832], ["Si", 0.6247, 0.3744, 0.3831], ["Si", 0.879, 0.1225, 0.3855], ["Si", 0.6269, 0.8704, 0.3811], ["Si", 0.8758, 0.6209, 0.3813], ["Si", 0.9967, 0.2478, 0.3383], ["Si", 0.2514, 0.999, 0.3351], ["Si", 0.0004, 0.7497, 0.3384], ["Si", 0.2491, 0.5005, 0.3389], ["Si", 0.5018, 0.2498, 0.3382], ["Si", 0.752, 0.0008, 0.3397], ["Si", 0.499, 0.7472, 0.3382], ["Si", 0.7483, 0.4977, 0.338], ["Si", 0.125, 0.125, 0.2949], ["Si", 0.375, 0.375, 0.2949], ["Si", 0.125, 0.625, 0.2949], ["Si", 0.375, 0.875, 0.2949], ["Si", 0.625, 0.125, 0.2949], ["Si", 0.875, 0.375, 0.2949], ["Si", 0.625, 0.625, 0.2949], ["Si", 0.875, 0.875, 0.2949], ["Si", 0.0, 0.0, 0.2528], ["Si", 0.25, 0.25, 0.2528], ["Si", 0.0, 0.5, 0.2528], ["Si", 0.25, 0.75, 0.2528], ["Si", 0.5, 0.0, 0.2528], ["Si", 0.75, 0.25, 0.2528], ["Si", 0.5, 0.5, 0.2528], ["Si", 0.75, 0.75, 0.2528], ["Si", 0.125, 0.375, 0.2106], ["Si", 0.375, 0.125, 0.2106], ["Si", 0.125, 0.875, 0.2106], ["Si", 0.375, 0.625, 0.2106], ["Si", 0.625, 0.375, 0.2106], ["Si", 0.875, 0.125, 0.2106], ["Si", 0.625, 0.875, 0.2106], ["Si", 0.875, 0.625, 0.2106], ["Si", 0.0, 0.25, 0.1685], ["Si", 0.25, 0.0, 0.1685], ["Si", 0.0, 0.75, 0.1685], ["Si", 0.25, 0.5, 0.1685], ["Si", 0.5, 0.25, 0.1685], ["Si", 0.75, 0.0, 0.1685], ["Si", 0.5, 0.75, 0.1685], ["Si", 0.75, 0.5, 0.1685], ["Si", 0.125, 0.125, 0.1264], ["Si", 0.375, 0.375, 0.1264], ["Si", 0.125, 0.625, 0.1264], ["Si", 0.375, 0.875, 0.1264], ["Si", 0.625, 0.125, 0.1264], ["Si", 0.875, 0.375, 0.1264], ["Si", 0.625, 0.625, 0.1264], ["Si", 0.875, 0.875, 0.1264], ["Si", 0.9981, 0.003, 0.0828], ["Si", 0.2511, 0.2476, 0.0834], ["Si", 0.9996, 0.5006, 0.0853], ["Si", 0.2516, 0.7492, 0.0832], ["Si", 0.5029, 0.9961, 0.0832], ["Si", 0.7451, 0.2575, 0.0834], ["Si", 0.495, 0.5062, 0.0808], ["Si", 0.7452, 0.7545, 0.0824], ["Si", 0.1235, 0.3755, 0.0428], ["Si", 0.3787, 0.1232, 0.0412], ["Si", 0.1307, 0.881, 0.041], ["Si", 0.3731, 0.634, 0.0358], ["Si", 0.6212, 0.3821, 0.0372], ["Si", 0.8699, 0.1318, 0.0416], ["Si", 0.615, 0.8682, 0.0362], ["Si", 0.8784, 0.6288, 0.0431], ["Si", 0.9779, 0.2776, 0.0009], ["Si", 0.269, 0.9886, 0.9965], ["Si", 0.0279, 0.7314, 0.0027], ["Si", 0.224, 0.5144, 0.9988], ["Si", 0.5145, 0.2317, 0.9963], ["Si", 0.7228, 0.0262, 0.0016], ["Si", 0.4688, 0.7736, 0.9812], ["Si", 0.7724, 0.4949, 0.9986], ["Zn", 0.7054, 0.5653, 0.5957], ["O", 0.8727, 0.3841, 0.9845], ["O", 0.3099, 0.6379, 0.5536], ["Zn", 0.0999, 0.272, 0.7306], ["O", 0.4847, 0.4132, 0.5605], ["O", 0.0156, 0.948, 0.4686], ["O", 0.5631, 0.8394, 0.944], ["Er", 0.1342, 0.5464, 0.5334], ["O", 0.6277, 0.9789, 0.8723], ["Zn", 0.5783, 0.4877, 0.6763], ["O", 0.8786, 0.2436, 0.8195], ["Er", 0.5721, 0.7689, 0.6394], ["Er", 0.5103, 0.6044, 0.5295], ["O", 0.9991, 0.5674, 0.7886], ["O", 0.4883, 0.1585, 0.5492], ["O", 0.8723, 0.3817, 0.4427], ["Er", 0.1145, 0.9752, 0.6549], ["O", 0.7187, 0.2404, 0.4715], ["O", 0.793, 0.9962, 0.958], ["Er", 0.8765, 0.7772, 0.663], ["O", 0.5681, 0.7926, 0.5201], ["Er", 0.0606, 0.7365, 0.7551], ["Er", 0.1059, 0.9363, 0.5358], ["O", 0.6788, 0.139, 0.7429], ["O", 0.0271, 0.2448, 0.9538], ["O", 0.1871, 0.8997, 0.5989], ["Er", 0.5668, 0.3023, 0.7615], ["O", 0.5784, 0.5547, 0.8615], ["Er", 0.8509, 0.505, 0.7477], ["Zn", 0.2494, 0.4527, 0.7524], ["O", 0.9378, 0.5665, 0.6577], ["O", 0.2297, 0.3702, 0.5375], ["O", 0.4279, 0.9097, 0.7126], ["O", 0.3181, 0.2849, 0.4528], ["O", 0.9691, 0.431, 0.5508], ["O", 0.7359, 0.2431, 0.5567], ["Er", 0.7363, 0.3717, 0.8475], ["Zn", 0.9351, 0.9269, 0.9326], ["Er", 0.1394, 0.575, 0.6696], ["Zn", 0.4345, 0.8951, 0.5041], ["Er", 0.5763, 0.0499, 0.6915], ["O", 0.0736, 0.7953, 0.688], ["O", 0.444, 0.662, 0.7879], ["O", 0.699, 0.4248, 0.6291], ["O", 0.1689, 0.1062, 0.7087], ["Er", 0.5752, 0.2721, 0.6035], ["O", 0.9482, 0.2795, 0.6222], ["Er", 0.3795, 0.7197, 0.7237], ["Er", 0.8035, 0.391, 0.5181], ["O", 0.2034, 0.6142, 0.7334], ["Er", 0.4476, 0.9515, 0.9022], ["O", 0.1028, 0.6126, 0.883], ["O", 0.529, 0.6202, 0.5988], ["O", 0.6255, 0.6228, 0.4378], ["O", 0.2214, 0.1574, 0.6213], ["O", 0.4522, 0.2716, 0.9524], ["Er", 0.8092, 0.3102, 0.6693], ["Zn", 0.6899, 0.7709, 0.7327], ["Er", 0.2405, 0.2468, 0.9311], ["O", 0.9742, 0.7788, 0.9575], ["O", 0.4669, 0.1317, 0.6404], ["O", 0.1343, 0.1307, 0.4358], ["O", 0.031, 0.538, 0.4685], ["Zn", 0.6253, 0.6382, 0.8076], ["O", 0.3813, 0.8702, 0.438], ["Er", 0.3617, 0.0401, 0.5885], ["O", 0.3162, 0.6603, 0.6523], ["Er", 0.361, 0.5058, 0.6056], ["O", 0.0255, 0.1023, 0.559], ["O", 0.4784, 0.4769, 0.4744], ["O", 0.1505, 0.4898, 0.6065], ["Er", 0.8574, 0.1447, 0.7631], ["O", 0.7494, 0.5648, 0.9536], ["Er", 0.1062, 0.2692, 0.5808], ["O", 0.379, 0.1479, 0.8859], ["O", 0.9031, 0.4445, 0.8821], ["Er", 0.6524, 0.1003, 0.5152], ["Er", 0.2955, 0.0225, 0.7513], ["Er", 0.6249, 0.6692, 0.9134], ["O", 0.203, 0.7276, 0.4647], ["O", 0.3577, 0.8827, 0.9732], ["O", 0.9245, 0.9875, 0.7967], ["O", 0.2201, 0.0927, 0.8088], ["O", 0.3648, 0.79, 0.8743], ["O", 0.7212, 0.2519, 0.9046], ["Er", 0.0764, 0.4523, 0.8401], ["Er", 0.7829, 0.8923, 0.8391], ["O", 0.1203, 0.6216, 0.9842], ["Zn", 0.9568, 0.4675, 0.6098], ["O", 0.2951, 0.4616, 0.8576], ["O", 0.7113, 0.4808, 0.7923], ["O", 0.2522, 0.4515, 0.9533], ["O", 0.2386, 0.8336, 0.7723], ["Er", 0.9302, 0.6244, 0.913], ["O", 0.4477, 0.3835, 0.6508], ["O", 0.4457, 0.6512, 0.9488], ["O", 0.7976, 0.771, 0.466], ["O", 0.9243, 0.3035, 0.727], ["O", 0.5542, 0.2847, 0.8329], ["O", 0.4299, 0.1709, 0.7298], ["O", 0.7575, 0.7368, 0.607], ["O", 0.4466, 0.8791, 0.6087], ["O", 0.7172, 0.5639, 0.5344], ["O", 0.6825, 0.3997, 0.7153], ["Er", 0.31, 0.2599, 0.8286], ["O", 0.2184, 0.067, 0.9577], ["O", 0.6903, 0.7922, 0.7915], ["O", 0.2962, 0.9738, 0.5263], ["O", 0.3983, 0.3952, 0.7778], ["O", 0.998, 0.7526, 0.5287], ["O", 0.8614, 0.6976, 0.7276], ["O", 0.5593, 0.6559, 0.6979], ["O", 0.9315, 0.9633, 0.6394], ["Er", 0.2892, 0.602, 0.9046], ["Zn", 0.3377, 0.7772, 0.8174], ["Er", 0.7666, 0.7823, 0.5368], ["Er", 0.8528, 0.0975, 0.5957], ["Er", 0.0352, 0.114, 0.8398], ["Zn", 0.5326, 0.24, 0.8943], ["O", 0.6962, 0.8765, 0.6836], ["O", 0.1963, 0.3871, 0.6953], ["Er", 0.3969, 0.3112, 0.511], ["Zn", 0.7386, 0.0758, 0.9067], ["O", 0.1403, 0.2637, 0.8715], ["Zn", 0.3071, 0.7663, 0.5994], ["Zn", 0.4377, 0.5072, 0.8236], ["O", 0.6163, 0.1237, 0.9845], ["O", 0.533, 0.0252, 0.466], ["O", 0.1507, 0.3368, 0.7872], ["O", 0.8, 0.7388, 0.8829], ["Er", 0.3247, 0.2375, 0.6745], ["O", 0.7133, 0.1583, 0.6453], ["Er", 0.0008, 0.7444, 0.4638], ["O", 0.7671, 0.9768, 0.5488], ["O", 0.9154, 0.0125, 0.883], ["Zn", 0.886, 0.3121, 0.9228]]}, "definitions": "The barrier for holes is the channel's valence edge less the insulator's, and that for electrons is the insulator's conduction edge less the channel's. By our own rule, the glass's valence edge passes over one filled level for every 20 anions, which in oxides usually puts it 0.2 to 0.7 eV under the highest, and with nitrogen can put it further. Its conduction edge passes over up to as many empty levels that are spread over fewer than ten atoms.", "run_times": ["r²SCAN and HSE06 on the channel's crystal in our DFT code (8 atoms): 26 s on 16 vCPUs (Intel Xeon).", "melt, quench and vibrations of the glass with PET-MAD, 6 runs (108 atoms): 1,760 to 2,204 s each on 4 vCPUs (AMD EPYC).", "r²SCAN relaxation of the glass in our DFT code, 6 runs (108 atoms): 135 to 1,040 s each on 16 vCPUs (AMD EPYC, Intel Xeon).", "levels of the glass in our DFT code, once with HSE06 and twice with dielectric-dependent PBE0, 6 runs (108 atoms): 291 to 541 s each on 16 vCPUs (AMD EPYC, Intel Xeon).", "melt and quench of the insulator on the channel with PET-MAD, 10 runs (224 atoms): 713 to 1,513 s each on 16 vCPUs (AMD EPYC, Intel Xeon).", "r²SCAN relaxation of the stack in our DFT code, 10 runs (224 atoms): 163 to 412 s each on 16 vCPUs (AMD EPYC, Intel Xeon)."]}